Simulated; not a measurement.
{"formula": "Au3In2Sn", "space_group": "P2_1/m", "property": "Mössbauer parameters", "of": {"nucleus": "119Sn"}, "method": {"name": "r²SCAN", "program": "dft", "known_error": "In our tests its isomer shifts missed 27 measured ones by 0.12 mm/s on average, and its splittings were typically a quarter off, and too large for tin(II)."}, "notes": ["The parameters are for atoms at rest. Velocities are for the γ ray of 23.87 keV. The splitting has the sign of eQVzz, for the excited level's tabulated quadrupole moment Q of −132 mb (Stone, IAEA, INDC(NDS)-0833, 2021).", "The isomer shift is against CaSnO₃ or SnO₂, from the density at the nucleus by a straight line that is fitted to the measured shifts of 27 sites. How well it ranks similar crystals hasn't been tested.", "Spin–orbit coupling is left out, which can move the gradients at and beside Au, In and Sn. In our tests it moved some heavy elements' by next to nothing, and Bi's in Bi₂Se₃ by over half."], "structure": {"cell": {"a": 6.879, "b": 4.333, "c": 9.302, "beta": 101.07}, "sites": [["Au", "2e", 0.1465, 0.25, 0.1639], ["Au", "2e", 0.2484, 0.25, 0.5002], ["Au", "2e", 0.3471, 0.25, 0.831], ["In", "2e", 0.5496, 0.25, 0.334], ["In", "2e", 0.7434, 0.25, -0.002], ["Sn", "2e", 0.947, 0.25, 0.6668]], "relaxed_in": "r²SCAN", "starting_structure": "a calculated one from the Alexandria database"}, "values": {"sites": {"Sn": {"isomer_shift_mm_per_s": 2.4, "quadrupole_splitting_mm_per_s": -0.31, "Vzz_1e21_V_per_m2": 3.71, "asymmetry": 0.32, "Vzz_axis": "at 50° to its shortest bond (to Au)"}}}, "ground_state": {"method": "r²SCAN", "program": "dft", "energy_above_hull_meV_per_atom": 65, "magnetic_order": "none"}, "notes_on_the_results": {"notes": ["At Sn, a coarser mesh of k-points changes the quadrupole splitting by 0.05 mm/s.", "By Löwdin's projections, Sn's valence shell holds 1.69 s and 2.55 p electrons, of which the p orbital along the axis of Vzz holds 0.81 electrons, and the two across it 0.87 each on average. These counts move charge from anions to cations, so they compare only between sites with like neighbours, and to about 0.03 electron. In our tests an imbalance of under 0.2 electron followed the gradient poorly. In a few test crystals an s electron was worth about +3.6 mm/s of shift, and a p electron −0.4."]}, "run_times": {"this_property": ["r²SCAN single point with electric field gradients, 2 runs (12 atoms): 17 s (320 k-points) and 51 s (700 k-points) on 16 vCPUs (Intel Xeon).", "r²SCAN single point (12 atoms, 320 k-points): 23 s on 16 vCPUs (Intel Xeon).", "Together these used 24 vCPU-minutes."]}}